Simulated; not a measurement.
{"formula": "ZrTi2O6", "space_group": "Cm", "property": "surface energy and band edges", "of": {"face": "(1 1 0)", "terminations": ["O, with O at 0.20 Å and Ti at 0.60 Å beneath it as cut", "O, with O at 0.32 Å and Ti at 0.60 Å beneath it as cut"]}, "method": {"name": "r²SCAN on a slab", "program": "dft"}, "notes": ["The cut breaks 6.5 Ti–O (1.90 to 1.91 Å) and 6.5 Zr–O (2.11 to 2.32 Å) bonds per nm², for the two new faces together.", "The slab's two sides differ, so its energy and stress are their means, and any pair of numbers is in the order of the terminations.", "The slab is bare and stoichiometric. A learned potential (PET-OMat) chose its cut.", "The remaining notes are on the crystal's structure and ground state.", "In a wide-gap oxide of Ti, V, Nb, Ta, Mo or W, the gap in r²SCAN is typically 0 to 15% below the measured edge of absorption, by our tests."], "caution": "Some of these results are doubtful; see the notes after them.", "structure": {"cell": {"a": 9.819, "b": 3.653, "c": 6.625, "beta": 118.86}, "sites": [["Zr", "2a", 0, 0, 0], ["Ti", "2a", 0.1547, 0, 0.6007], ["Ti", "2a", 0.7991, 0, 0.3573], ["O", "2a", 0.2382, 0, 0.3471], ["O", "2a", 0.3344, 0, 0.8723], ["O", "2a", 0.6215, 0, 0.0568], ["O", "2a", 0.6812, 0, 0.5496], ["O", "2a", 0.9464, 0, 0.2632], ["O", "2a", 0.9913, 0, 0.6725]], "relaxed_in": "r²SCAN", "starting_structure": "a calculated one from the Alexandria database", "slab": {"atoms": 108, "thickness_A": 20.2, "surface_cell": {"a": 6.62, "b": 9.53, "gamma": 78.6}}}, "values": {"mean_surface_energy_J_per_m2": null, "ionisation_energy_eV": null, "electron_affinity_eV": null}, "ground_state": {"method": "r²SCAN", "program": "dft", "energy_above_hull_meV_per_atom": 45, "magnetic_order": "none"}, "notes_on_the_results": {"notes": ["As cut, the slab has an electric field inside, from a polar cut or from charge that passes between its sides, and it wasn't relaxed. Another termination of this face needn't have one. Such a field tilts a slab's levels, and makes its energy depend on its thickness. So its figures are unreliable, and none is given as a value.", "The remaining notes are on the crystal's structure and ground state.", "Another structure of this formula, one from the Materials Project in space group P1, lies 12 meV per atom below the crystal."], "on_the_method": {"known_error": "None applies, since it gives no value."}}, "run_times": {"this_property": ["The learned potential PET-OMat, first guess at the structure, which DFT may not use (9 atoms): 8 s on 4 vCPUs (AMD EPYC).", "The learned potential PET-OMat, screening and relaxations of candidate slabs, 5 runs (at most 128 atoms): from 91 s (1 face) to 8.9 min (15 faces) on 16 vCPUs (AMD EPYC), summing to 16 min.", "r²SCAN single point, 14 runs: from 23 s (36 atoms, 36 k-points, cell with vacuum) to 6.1 min (108 atoms, 54 k-points, cell with vacuum) on 16 vCPUs (AMD EPYC), summing to 20 min.", "r²SCAN single point, 6 runs: from 11 s (9 atoms, 180 k-points) to 31 s (54 atoms, 4 k-points, cell with vacuum) on 4 vCPUs (AMD EPYC), summing to 1.9 min.", "r²SCAN relaxation in a fixed cell, 2 runs (6 k-points, cell with vacuum): 29 s (54 atoms, 6 steps) and 51 s (81 atoms, 8 steps) on 16 vCPUs (AMD EPYC).", "r²SCAN single point with band energies (81 atoms, 12 k-points, bands at 20 k-points, cell with vacuum): 61 s on 16 vCPUs (AMD EPYC).", "r²SCAN single point with band energies, 2 runs (9 atoms, bands at 1 k-point): 7 s (60 k-points) and 8 s (72 k-points) on 4 vCPUs (AMD EPYC).", "HSE06 single point with band energies (9 atoms, 60 k-points, bands at 3 k-points): 15 s on 16 vCPUs (AMD EPYC).", "HSE06 single point (54 atoms, 4 k-points, cell with vacuum): 51 s on 16 vCPUs (AMD EPYC).", "Together these used 11 vCPU-hours.", "These runs were for 5 cuts of its faces together."]}}